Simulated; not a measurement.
{"formula": "Sc6Mg3O", "space_group": "R-3m", "property": "orbital make-up of the electronic states", "method": {"name": "r²SCAN, with Löwdin's projections of the states", "program": "our DFT code", "known_error": "In our tests on 61 crystals, our DFT code and VASP agreed within 0.05 eV on a centre and 1 point on a share nine times in ten, but another choice of orbitals often changes a share by 10 to 60% of itself, and typically moves a centre by 0.1 eV, or by 0.3 for an early metal's d and 0.7 for a metal's p."}, "notes": ["Our DFT code projects the states on free atoms' orbitals, made orthogonal by Löwdin's method, and our own script averages over energy, so counts and shares are approximate.", "A shell's centre is the mean energy of the middle 80% of its filled states, over all its element's atoms, and its marks are the means around their 10% and 90% points. Its count includes its share of the bonds, so a formally empty shell has one too.", "What a shell has below the lowest energy that is counted, as in the 2s bands of N, O and F, is left out, so its count can be short.", "Energies are from the Fermi level, and states are counted down to −12 eV. A shell may have gaps between its marks, so its centre is a mean and needn't be a level. Weight in a distant band can pull a mark far out, and the centre too.", "Densities of states are of both spins, and are converged to about 5%, except beside narrow peaks and in dips. Those at the Fermi level are averaged over about 0.1 eV, so beside a steep edge they take in its tail.", "The rest of the states lies in shells that aren't named, such as most elements' outer s, or in no orbital, as between the atoms. Most metals' empty p shells aren't projected on, so their neighbours' counts and shares take in part of that weight.", "The d shell of Sc is wide enough to take in part of the neighbours' states, so its weight in the filled states and at the Fermi level can be too high."], "caution": "The crystal's structure or ground state is in some doubt; see the notes after the results.", "values": {"filled_shells": {"Sc 3d": {"electrons_per_atom": 1.9, "centre_eV": -1.09, "lower_mark_eV": -4.0, "upper_mark_eV": -0.2}, "O 2p": {"electrons_per_atom": 5.0, "centre_eV": -6.72, "lower_mark_eV": -6.9, "upper_mark_eV": -5.7}}, "states_at_the_fermi_level_per_eV_per_atom": 0.85, "mean_states_per_eV_per_atom_in_ranges_from_the_fermi_level": {"−1.5 to 0 eV": 0.8, "−0.3 to 0 eV": 0.75, "0 to 0.3 eV": 1.16, "0 to 1.5 eV": 1.05}, "shares_at_the_fermi_level_percent": {"Sc 3d": 80, "O 2p": 1, "the rest": 20}, "states_at_the_fermi_level_per_eV_per_atom_of_its_element": {"Sc 3d": 1.13, "O 2p": 0.045}}, "structure": {"cell": {"a": 9.685, "c": 15.794}, "sites": [["Sc", "18h", 0.1084, 0.8916, 0.4186], ["Sc", "18h", 0.1111, 0.8889, 0.0788], ["Mg", "18h", 0.1089, 0.8911, 0.7523], ["O", "3a", 0, 0, 0], ["O", "3b", 0, 0, 0.5]], "relaxed_in": "r²SCAN", "starting_structure": "a calculated one from the Alexandria database"}, "ground_state": {"method": "r²SCAN", "program": "our DFT code", "energy_above_hull_meV_per_atom": 82, "magnetic_order": "ferromagnetic", "kind_of_order_is_decided_in_this_method": false}, "notes_on_the_results": {"notes": ["Within 1.5 eV of the Fermi level the density of states, per eV and atom and averaged over about 0.1 eV, is highest (1.32) at +1.40 eV. Within 1.5 eV of the Fermi level it is lowest (0.64) at the lower end of that range.", "The remaining notes are on the crystal's structure and ground state.", "The magnetic order is undecided, since the lowest states are too close to rank with confidence. DFT often gives a metal weak moments that the real one lacks, so this one's may not be real."]}, "run_times": {"this_property": ["Our DFT code, r²SCAN single point with density of states (20 atoms, 5×5×5 k-mesh, 9×9×9 k-mesh for the density of states, spin-polarised): 92 s on 16 vCPUs (AMD EPYC)."]}}